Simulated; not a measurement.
{"material": "amorphous SiO₂/largely crystalline HfO₂ with an oxide layer of 75% Li and 25% Sr", "family": "dipole layers between amorphous silica and largely crystalline hafnia", "design": {"dopant": "Sr", "codopant": "Li", "share": 75}, "added_cations_1e14_per_cm2": {"Li": 5.44, "Sr": 1.81}, "method": "Learned potentials made this structure. NEP89 quenched the two films, and PET-MAD relaxed them, and then, with every mass set to 25 u, melted the middle of the stack at 5000 K, held it at 3200 K for 4.5 ps, cooled it to 1400 K in 9 ps and then to 100 K, and relaxed it. r²SCAN at 500 eV (PAW, Γ point, dipole correction) then relaxed it for up to 12 steps, towards 0.12 eV/Å. Atoms tagged 0 stayed where the potentials put them, and those tagged 2 moved as one body. The undoped stacks' and crystalline oxides' values were calculated beforehand in the DFT code, with the same PAW files. A threshold shift is the vacuum step of a blank, which is the same stack with a layer of HfO₂, less this stack's.", "check_against_measurements": "This method missed its check: for six elements, differences between mean shifts were 0.32 V off, where 0.25 was allowed and predicting no change gives 0.44. That supports a large change's direction, and not its size. The other quantities are unchecked. No measured shift was compared for Li. Measured with Sr alone, in other stacks: the most negative of five caps of unknown dose (Kirsch et al., Applied Physics Letters, 2008), whose shifts were 0.25 to 0.6 V in size (Sivasubramani et al., VLSI Symposium 2007).", "limits": "There is no silicon channel, gate metal or fixed charge, and the layer was put at the interface by hand. The potentials have no explicit long-range electrostatics. PET-MAD's energies favour large dipoles more than r²SCAN's do, so it probably exaggerates differences between layers. The slab's free faces can set its gap. The melt's height is fixed by an assumed volume for each oxide, which the added thickness mostly repeats.", "note": "This is one small glass. Its step scatters from glass to glass by 0.6 to 1.2 V, depending on the layer, so only the mean of many is a prediction. A state's shares are as the DFT code divides it among the atoms, and another division would give other shares.", "zero_of_the_shifts": "The blank only adds HfO₂ to HfO₂, which should shift nothing, yet its vacuum step lies 0.26 ± 0.05 V from that of the stack with no layer, for an unknown cause. So the zero of these shifts is unsure by about that much, and those from the blank were mostly more negative than the measured ones.", "threshold_shift_of_all_cells_V": {"mean": -1.035, "standard_error": 0.076, "cells": 128, "mean_from_the_stack_with_no_layer": -0.77}, "r2SCAN": {"vacuum_step_hafnia_less_silica_eV": -0.788, "slab_gap_eV": 3.934, "highest_filled_state_shares": {"O": 0.94, "Si": 0.05, "Hf": 0.0, "Li": 0.01, "Sr": 0.0}, "lowest_empty_state_shares": {"O": 0.41, "Si": 0.0, "Hf": 0.58, "Li": 0.0, "Sr": 0.0}, "threshold_shift_V": -0.563, "largest_force_left_eV_per_angstrom": 0.082, "dopants": {"Li": {"effective_coordination_number": 3.08, "oxygen_bond_angstrom": 1.935, "share_of_its_oxygens_on_Si": 0.59, "share_of_its_oxygens_on_Hf": 0.41}, "Sr": {"effective_coordination_number": 5.57, "oxygen_bond_angstrom": 2.566, "share_of_its_oxygens_on_Si": 0.73, "share_of_its_oxygens_on_Hf": 0.36}}, "Si_O_Si_bridges": 42, "oxygens_on_one_Si": 12, "O_O_bonds": 0}, "structure_from_the_learned_potentials": {"cell_angstrom": [10.5, 10.5, 28.0], "elements": "O O O O Si O O Si O Si O Si O O O O O Si Si O O Si Si Si O Si O O O Si O O O Si Si O O O Si O Si O O Si O Si O O Si O O O O O Si O O O O O O Si O Si Si O O O Si O O Si O O Hf O O O O O Hf O Hf Hf O O O Hf Hf O Hf Hf O O Hf Hf O O O O O O O O O Hf O O Hf Hf O O O O O O O Hf O O O Hf Hf Hf O Hf Hf O O O Hf O O O Hf O O O Hf O Hf O Hf O Li Li Li O O Li Li Sr O Li Sr O O", "tags": "1110101011001110101010100111111101010000011100000000000110011100111100011122121222121121222221111111221212212122121121211121112222122112211121221111111111111", "positions_angstrom": [[3.574, 4.624, 11.728], [8.173, 8.536, 9.74], [9.639, 2.371, 12.287], [5.884, 2.443, 5.653], [9.718, 1.619, 10.828], [0.564, 1.267, 5.568], [7.072, 1.699, 12.291], [8.22, 1.629, 8.453], [8.449, 6.028, 9.749], [4.355, 5.098, 10.363], [4.979, 0.571, 7.419], [3.121, 4.092, 7.836], [5.668, 9.966, 12.182], [0.31, 9.423, 9.517], [9.421, 10.132, 14.448], [8.508, 2.124, 5.414], [9.19, 0.093, 11.13], [9.2, 8.319, 6.03], [1.446, 8.329, 9.148], [8.0, 7.351, 5.424], [5.719, 0.971, 10.024], [5.835, 0.018, 8.672], [9.505, 9.18, 10.422], [1.862, 1.843, 8.93], [3.276, 1.653, 5.784], [4.293, 7.894, 9.176], [8.538, 2.212, 9.904], [3.23, 4.982, 9.167], [9.922, 8.272, 11.707], [0.473, 7.003, 11.617], [7.914, 4.275, 12.043], [1.041, 7.032, 10.073], [7.012, 6.582, 7.701], [8.338, 5.732, 11.404], [3.934, 6.487, 6.323], [2.958, 8.722, 9.583], [9.583, 1.3, 7.65], [5.411, 6.386, 5.629], [4.66, 1.943, 6.603], [0.157, 7.94, 5.381], [6.974, 6.236, 6.1], [0.191, 7.895, 15.257], [3.135, 1.83, 9.847], [8.075, 2.858, 12.816], [1.915, 0.639, 7.839], [9.534, 1.0, 6.047], [1.792, 3.168, 7.968], [2.84, 7.321, 5.464], [8.152, 7.243, 8.662], [7.395, 0.229, 8.265], [2.162, 9.77, 5.578], [4.149, 7.168, 7.765], [7.429, 4.682, 5.782], [3.195, 5.057, 6.548], [1.643, 8.293, 5.961], [4.506, 2.002, 12.188], [4.621, 6.804, 10.36], [9.048, 9.944, 5.779], [7.467, 2.858, 7.695], [7.442, 6.87, 12.078], [5.632, 4.258, 10.117], [5.706, 0.986, 11.71], [4.41, 3.12, 7.692], [1.981, 0.748, 6.193], [3.488, 3.253, 12.649], [0.596, 1.718, 10.028], [5.491, 8.984, 9.039], [2.018, 2.592, 12.598], [7.337, 3.072, 6.087], [9.196, 7.953, 7.633], [1.437, 8.235, 7.558], [9.387, 8.934, 15.467], [8.138, 2.88, 14.431], [0.841, 8.447, 19.017], [2.288, 0.569, 22.191], [0.535, 6.967, 22.615], [1.588, 7.2, 12.748], [2.291, 9.816, 20.607], [9.432, 1.515, 16.828], [5.788, 9.823, 20.603], [9.287, 0.57, 22.189], [5.788, 7.296, 20.804], [9.348, 0.284, 18.322], [5.788, 0.573, 22.187], [5.809, 6.19, 16.859], [7.349, 5.879, 18.789], [5.788, 2.046, 20.797], [7.689, 2.555, 16.572], [7.539, 8.41, 21.087], [7.538, 4.527, 22.56], [5.787, 5.822, 22.192], [0.539, 3.155, 21.089], [4.039, 4.526, 22.564], [0.458, 3.816, 18.921], [7.377, 7.384, 17.366], [2.02, 8.244, 14.424], [5.661, 8.713, 16.953], [4.071, 3.354, 19.016], [10.0, 5.704, 11.838], [9.373, 6.606, 17.601], [0.538, 4.525, 22.56], [9.288, 7.291, 20.794], [3.779, 3.797, 14.143], [7.541, 6.97, 22.614], [7.428, 8.706, 18.901], [7.539, 3.159, 21.086], [2.288, 7.288, 20.801], [0.795, 4.328, 14.522], [4.037, 8.408, 21.091], [9.097, 4.752, 18.528], [7.538, 9.777, 22.562], [0.536, 9.775, 22.558], [7.625, 3.334, 18.884], [2.288, 2.038, 20.799], [4.028, 0.564, 18.089], [3.998, 8.569, 18.947], [4.036, 6.968, 22.619], [5.731, 4.641, 18.385], [9.289, 2.041, 20.799], [1.674, 5.872, 17.168], [7.221, 0.774, 17.875], [2.369, 4.397, 18.476], [4.037, 3.159, 21.089], [4.109, 7.358, 17.147], [2.644, 3.43, 16.737], [2.376, 9.991, 18.517], [2.287, 5.819, 22.192], [5.787, 4.574, 20.605], [4.037, 1.718, 22.615], [4.039, 9.776, 22.564], [2.495, 4.764, 15.286], [7.537, 1.72, 22.612], [9.285, 9.819, 20.604], [2.104, 10.054, 14.019], [5.746, 10.041, 18.472], [9.289, 4.568, 20.603], [0.538, 1.716, 22.618], [3.938, 5.81, 18.433], [0.595, 7.524, 17.344], [2.339, 8.714, 16.798], [9.288, 5.821, 22.186], [0.773, 0.636, 18.567], [0.539, 8.404, 21.086], [2.29, 4.567, 20.608], [5.799, 7.553, 11.595], [4.191, 2.336, 17.35], [0.675, 3.969, 12.628], [3.319, 6.807, 15.247], [5.847, 3.284, 16.896], [9.502, 4.464, 15.025], [2.676, 1.179, 11.527], [7.7, 9.12, 13.064], [9.653, 9.251, 17.061], [4.863, 2.645, 9.596], [0.64, 1.476, 14.53], [8.746, 4.192, 16.66], [8.032, 8.055, 15.442]]}, "structure_after_r2SCAN": {"cell_angstrom": [10.5, 10.5, 28.0], "elements": "O O O O Si O O Si O Si O Si O O O O O Si Si O O Si Si Si O Si O O O Si O O O Si Si O O O Si O Si O O Si O Si O O Si O O O O O Si O O O O O O Si O Si Si O O O Si O O Si O O Hf O O O O O Hf O Hf Hf O O O Hf Hf O Hf Hf O O Hf Hf O O O O O O O O O Hf O O Hf Hf O O O O O O O Hf O O O Hf Hf Hf O Hf Hf O O O Hf O O O Hf O O O Hf O Hf O Hf O Li Li Li O O Li Li Sr O Li Sr O O", "tags": "1110101011001110101010100111111101010000011100000000000110011100111100011122121222121121222221111111221212212122121121211121112222122112211121221111111111111", "positions_angstrom": [[3.614, 4.694, 11.657], [8.182, 8.549, 9.732], [9.684, 2.451, 12.209], [5.884, 2.443, 5.653], [9.723, 1.649, 10.788], [0.564, 1.267, 5.568], [7.133, 1.743, 12.263], [8.22, 1.629, 8.453], [8.496, 6.047, 9.737], [4.401, 5.134, 10.3], [4.979, 0.571, 7.419], [3.121, 4.092, 7.836], [5.699, 10.016, 12.183], [0.329, 9.46, 9.484], [9.629, 10.455, 14.169], [8.508, 2.124, 5.414], [9.178, 0.127, 11.066], [9.2, 8.319, 6.03], [1.457, 8.354, 9.136], [8.0, 7.351, 5.424], [5.736, 0.977, 10.012], [5.835, 0.018, 8.672], [9.521, 9.211, 10.379], [1.862, 1.843, 8.93], [3.276, 1.653, 5.784], [4.302, 7.907, 9.164], [8.531, 2.246, 9.886], [3.24, 5.009, 9.143], [9.969, 8.344, 11.685], [0.519, 7.079, 11.594], [7.936, 4.342, 11.956], [1.025, 7.054, 10.031], [7.012, 6.582, 7.701], [8.381, 5.809, 11.389], [3.934, 6.487, 6.323], [2.97, 8.729, 9.585], [9.583, 1.3, 7.65], [5.411, 6.386, 5.629], [4.66, 1.943, 6.603], [0.157, 7.94, 5.381], [6.974, 6.236, 6.1], [0.545, 8.285, 14.973], [3.119, 1.807, 9.873], [8.135, 2.936, 12.728], [1.915, 0.639, 7.839], [9.534, 1.0, 6.047], [1.792, 3.168, 7.968], [2.84, 7.321, 5.464], [8.152, 7.243, 8.662], [7.395, 0.229, 8.265], [2.162, 9.77, 5.578], [4.149, 7.168, 7.765], [7.429, 4.682, 5.782], [3.195, 5.057, 6.548], [1.643, 8.293, 5.961], [4.583, 2.07, 12.124], [4.674, 6.826, 10.332], [9.048, 9.944, 5.779], [7.467, 2.858, 7.695], [7.494, 6.955, 12.05], [5.656, 4.268, 10.037], [5.757, 1.028, 11.688], [4.41, 3.12, 7.692], [1.981, 0.748, 6.193], [3.588, 3.324, 12.57], [0.583, 1.743, 9.982], [5.506, 8.985, 9.029], [2.115, 2.687, 12.542], [7.337, 3.072, 6.087], [9.196, 7.953, 7.633], [1.437, 8.235, 7.558], [9.718, 9.271, 15.192], [8.248, 3.037, 14.32], [1.235, 8.827, 18.706], [2.67, 0.97, 21.883], [0.917, 7.369, 22.307], [1.721, 7.315, 12.623], [2.673, 10.217, 20.298], [9.797, 1.9, 16.594], [6.17, 10.224, 20.295], [9.669, 0.972, 21.881], [6.17, 7.698, 20.496], [9.728, 0.645, 18.063], [6.17, 0.974, 21.879], [6.186, 6.559, 16.565], [7.729, 6.239, 18.508], [6.17, 2.448, 20.489], [8.001, 2.907, 16.41], [7.921, 8.811, 20.779], [7.92, 4.929, 22.252], [6.169, 6.224, 21.884], [0.921, 3.557, 20.781], [4.421, 4.928, 22.255], [0.826, 4.188, 18.631], [7.759, 7.727, 17.117], [2.353, 8.557, 14.107], [6.051, 9.083, 16.629], [4.434, 3.752, 18.712], [10.041, 5.789, 11.86], [9.768, 6.981, 17.346], [0.92, 4.927, 22.252], [9.67, 7.692, 20.486], [3.979, 3.92, 14.017], [7.923, 7.371, 22.306], [7.806, 9.087, 18.61], [7.921, 3.561, 20.778], [2.67, 7.69, 20.493], [1.047, 4.609, 14.288], [4.419, 8.809, 20.783], [9.488, 5.119, 18.208], [7.92, 10.179, 22.254], [0.918, 10.176, 22.249], [8.008, 3.702, 18.58], [2.67, 2.44, 20.491], [4.408, 0.932, 17.757], [4.384, 8.945, 18.623], [4.418, 7.37, 22.311], [6.076, 5.031, 18.089], [9.671, 2.443, 20.491], [2.013, 6.244, 16.861], [7.594, 1.134, 17.637], [2.726, 4.787, 18.185], [4.419, 3.56, 20.78], [4.496, 7.724, 16.804], [2.918, 3.773, 16.487], [2.767, 10.363, 18.2], [2.669, 6.22, 21.884], [6.169, 4.976, 20.297], [4.419, 2.12, 22.307], [4.421, 10.178, 22.256], [2.742, 5.084, 15.024], [7.919, 2.121, 22.304], [9.667, 10.22, 20.296], [2.367, 10.314, 13.496], [6.109, 10.398, 18.165], [9.671, 4.97, 20.295], [0.92, 2.118, 22.31], [4.288, 6.206, 18.101], [0.968, 7.91, 17.04], [2.709, 9.102, 16.438], [9.67, 6.223, 21.878], [1.168, 0.997, 18.236], [0.921, 8.806, 20.778], [2.672, 4.969, 20.3], [5.849, 7.63, 11.575], [4.508, 2.722, 17.035], [0.843, 4.105, 12.427], [3.672, 7.118, 14.929], [6.16, 3.661, 16.638], [9.747, 4.858, 14.704], [2.734, 1.076, 11.671], [7.789, 9.258, 12.998], [10.008, 9.632, 16.769], [4.83, 2.638, 9.625], [0.837, 1.765, 14.451], [9.073, 4.572, 16.359], [8.419, 8.312, 15.201]]}, "run_times": ["melt and quench of 2 cells with the learned potential PET-MAD, 64 runs (157 atoms): 3,216 to 5,076 s each on 4 vCPUs (AMD EPYC).", "r²SCAN relaxation, 128 runs (157 atoms): 80 to 782 s each on 16 vCPUs (AMD EPYC, Intel Xeon).", "HSE06 single point, 4 runs (157 atoms): 375 to 654 s each on 16 vCPUs (AMD EPYC)."]}